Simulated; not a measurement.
{"formula": "TaSi", "space_group": "Immm", "property": "orbital make-up of the electronic states", "method": {"name": "r²SCAN, with Löwdin's projections of the states", "program": "our DFT code", "known_error": "In our tests on 61 crystals, our DFT code and VASP agreed within 0.05 eV on a centre and 1 point on a share nine times in ten, but another choice of orbitals often changes a share by 10 to 60% of itself, and typically moves a centre by 0.1 eV, or by 0.3 for an early metal's d and 0.7 for a metal's p."}, "notes": ["Our DFT code projects the states on free atoms' orbitals, made orthogonal by Löwdin's method, and our own script averages over energy, so counts and shares are approximate.", "A shell's centre is the mean energy of the middle 80% of its filled states, over all its element's atoms, and its marks are the means around their 10% and 90% points. Its count includes its share of the bonds, so a formally empty shell has one too.", "Energies are from the Fermi level, and states are counted down to −17 eV. A shell may have gaps between its marks, so its centre is a mean and needn't be a level. Weight in a distant band can pull a mark far out, and the centre too.", "Densities of states are of both spins, and are converged to about 5%, except beside narrow peaks and in dips. Those at the Fermi level are averaged over about 0.1 eV, so beside a steep edge they take in its tail.", "The rest of the states lies in shells that aren't named, such as most elements' outer s, or in no orbital, as between the atoms. Most metals' empty p shells aren't projected on, so their neighbours' counts and shares take in part of that weight.", "These states are calculated without spin–orbit coupling, which would split Ta 5d."], "values": {"filled_shells": {"Ta 5d": {"electrons_per_atom": 4.2, "centre_eV": -2.36, "lower_mark_eV": -6.3, "upper_mark_eV": -0.7}, "Si 3p": {"electrons_per_atom": 2.8, "centre_eV": -3.73, "lower_mark_eV": -7.8, "upper_mark_eV": -1.4}}, "states_at_the_fermi_level_per_eV_per_atom": 0.14, "mean_states_per_eV_per_atom_in_ranges_from_the_fermi_level": {"−1.5 to 0 eV": 0.62, "−0.3 to 0 eV": 0.23, "0 to 0.3 eV": 0.14, "0 to 1.5 eV": 0.38}, "shares_at_the_fermi_level_percent": {"Ta 5d": 83, "Si 3p": 12, "the rest": 5}, "states_at_the_fermi_level_per_eV_per_atom_of_its_element": {"Ta 5d": 0.23, "Si 3p": 0.033}}, "structure": {"cell": {"a": 3.387, "b": 4.967, "c": 7.782}, "sites": [["Ta", "4i", 0, 0, 0.3034], ["Si", "4g", 0, 0.2393, 0]], "relaxed_in": "r²SCAN", "starting_structure": "a calculated one from the Alexandria database"}, "ground_state": {"method": "r²SCAN", "program": "our DFT code", "energy_above_hull_meV_per_atom": 91, "magnetic_order": "none"}, "notes_on_the_results": {"notes": ["Within 1.5 eV of the Fermi level the density of states, per eV and atom and averaged over about 0.1 eV, is highest (0.96) at −1.30 eV. Within 1.5 eV of the Fermi level it is lowest (0.12) at +0.10 eV."]}, "run_times": {"this_property": ["Our DFT code, r²SCAN single point with density of states (4 atoms, 13×13×13 k-mesh, 23×23×23 k-mesh for the density of states): 12 s on 16 vCPUs (AMD EPYC)."]}}